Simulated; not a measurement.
{"formula": "ScZr2Ge2", "space_group": "P4/mbm", "property": "electric field gradients and quadrupole couplings", "method": {"name": "r²SCAN", "program": "dft", "known_error": "In our tests on 74 crystals, none a known magnet or with a U, 83 quadrupole couplings lay typically 10% from the measured ones, but small ones can be far off, and in four salts with nearly degenerate d orbitals Fe's Mössbauer splittings were mostly 1.6 to 3 times too large."}, "notes": ["The gradients are for atoms at rest. Vzz is the tensor's principal value of largest size. A coupling is the size of eQVzz/h, for the isotope's tabulated quadrupole moment Q (Stone, IAEA, INDC(NDS)-0833, 2021).", "The gradients are those of the magnetic state, whose order, uneven filling of the orbitals or slight distortion can give a site a gradient or an asymmetry that the structure's symmetry forbids. Where it makes a site's atoms differ, the largest is given. An NQR line leaves out the hyperfine field of that order, which would split it."], "caution": "Some of these results are doubtful; see the notes after them.", "structure": {"cell": {"a": 7.183, "c": 3.795}, "sites": [["Sc", "2a", 0, 0, 0], ["Zr", "4h", 0.1664, 0.6664, 0.5], ["Ge", "4g", 0.3677, 0.8677, 0]], "relaxed_in": "r²SCAN", "starting_structure": "a calculated one from the Alexandria database"}, "values": {"sites": {"Sc": {"Vzz_1e21_V_per_m2": 0.58, "asymmetry": 0.0, "Vzz_axis": "along c", "isotope": "45Sc", "quadrupole_coupling_size_MHz": 3.11, "highest_NQR_line_MHz": 0.666}, "Zr": {"Vzz_1e21_V_per_m2": 3.52, "asymmetry": 0.19, "isotope": "91Zr", "quadrupole_coupling_size_MHz": 15.0, "highest_NQR_line_MHz": 4.46}, "Ge": {"Vzz_1e21_V_per_m2": 7.2, "asymmetry": 0.08, "isotope": "73Ge", "quadrupole_coupling_size_MHz": 34.1, "highest_NQR_line_MHz": 5.68}}}, "ground_state": {"method": "r²SCAN", "program": "dft", "energy_above_hull_meV_per_atom": 40, "magnetic_order": "ferromagnetic"}, "notes_on_the_results": {"notes": ["At Zr and Ge, a coarser mesh of k-points may change the gradient by up to a quarter, or by 0.04 × 10²¹ V/m² where it is small.", "The remaining notes are on the crystal's structure and ground state.", "DFT often gives a metal weak moments that the real one lacks, so this one's may not be real."]}, "run_times": {"this_property": ["r²SCAN single point with electric field gradients, 2 runs (10 atoms, spin-polarised): 35 s (980 k-points) and 62 s (1,920 k-points) on 16 vCPUs (AMD EPYC)."]}}